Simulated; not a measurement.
{"formula": "CsLiPuCl5", "space_group": "C2/c", "property": "effective masses", "method": {"name": "r²SCAN+rVV10 without spin–orbit coupling or phonons, as the bare bands' conductivity masses, averaged over each edge's carriers at 300 K", "program": "The DFT code and BoltzTraP2 26.3.1"}, "notes": ["A carrier's mass is the harmonic mean over directions.", "The distance to the next band is the least at one k-point, among the states within 0.1 eV of the edge.", "A density-of-states mass is that of one band with both spins which would hold as many carriers.", "The moments are held in their order, which a real crystal may have lost at 300 K. Another order, even of nearly the same energy, can halve or double a heavy mass.", "Values are capped at 50 mₑ. A heavier mass is only rough, and the interpolation's noise can make it far too light.", "In reality an actinide's 5f bands are much changed by spin–orbit coupling and by correlation, which are left out, so the figures for any edge that is made of them are only a rough guide.", "Coordinates of k are in the reciprocal axes of the conventional cell.", "The remaining notes are on the crystal's structure and ground state.", "A partly filled 5f shell has several states in r²SCAN, and a calculation can end in one that is up to 0.1 eV per atom above the lowest, with another gap and another ranking of the magnetic orders.", "r²SCAN puts the filled 5f levels of plutonium too high and the empty ones too low, so the real gap may be much wider than r²SCAN's, as it was by 1.5 to 2 eV in our tests of three dioxides.", "With spin–orbit coupling a gap in r²SCAN+rVV10 is usually too narrow, so it needn't be nearer the real one than the gap without.", "r²SCAN+rVV10 can choose the wrong magnetic order, or give one to a crystal that really has none."], "caution": "Some of these results are doubtful; see the notes after them.", "values": {"electron_mass_mₑ": 16, "electron_masses_by_direction_mₑ": {"along c": 6.3, "along b": "over 50", "normal to the bc plane": "over 50"}, "electron_density_of_states_mass_mₑ": 9.1, "effective_density_of_conduction_states_at_300_K_per_cm3": 6.9e+20, "conduction_bottom_at": "zone-boundary point k = (0, 1, 0)", "distance_to_the_next_conduction_band_of_its_spin_eV": 0.0, "distance_to_the_conduction_bottom_of_the_other_spin_eV": 1.62, "hole_mass_mₑ": 39, "hole_masses_by_direction_mₑ": {"along c": 13, "along b": "over 50", "normal to the bc plane": "over 50"}, "hole_density_of_states_mass_mₑ": 14, "effective_density_of_valence_states_at_300_K_per_cm3": 1.3e+21, "valence_top_at": "Γ", "distance_to_the_next_valence_band_of_its_spin_eV": 0.0, "distance_to_the_valence_top_of_the_other_spin_eV": 2.53}, "structure": {"cell": {"a": 8.82, "b": 12.322, "c": 10.037, "beta": 110.01}, "sites": [["Cs", "4e", 0, 0.3533, 0.25], ["Li", "4e", 0, 0.6907, 0.25], ["Pu", "4a", 0, 0, 0], ["Cl", "4e", 0, 0.0832, 0.25], ["Cl", "8f", 0.1007, 0.201, 0.6035], ["Cl", "8f", 0.1935, 0.4222, 0.9292]], "relaxed_in": "r²SCAN+rVV10", "starting_structure": "a calculated one from the Alexandria database"}, "ground_state": {"method": "r²SCAN+rVV10", "program": "dft", "energy_above_hull_meV_per_atom": 53, "magnetic_order": "ferromagnetic", "kind_of_order_is_decided_in_this_method": false}, "notes_on_the_results": {"notes": ["Electrons, whose edge lies at the zone-boundary point k = (0, 1, 0): 6.27 mₑ along c, 60 along b and 120 normal to the bc plane, with a harmonic mean of 16.3. Their density-of-states mass, that of one band with both spins which would hold as many carriers as all their valleys do, is 9.09 mₑ. At the edge's own wavevector, the next band of its spin lies 0.14 eV higher. Among the states within 0.1 eV of the edge, that vertical distance falls to zero. The other spin's edge lies about 1.62 eV higher.", "The valence band comes within 0.02 eV of its top at the zone-boundary point k = (0, 1, 0) too.", "Holes, whose edge lies at Γ: 12.9 mₑ along c, over 5200 along b and over 5200 normal to the bc plane, with a harmonic mean of 38.6. Their band comes within 0.02 eV of that edge at the zone-boundary point k = (0, 1, 0), where the gap counts as direct. Their density-of-states mass, that of one band with both spins which would hold as many carriers as all their valleys do, is 13.8 mₑ. At the edge's own wavevector, the next band of its spin lies 0.06 eV lower. Among the states within 0.1 eV of the edge, that vertical distance falls to zero. The other spin's edge lies about 2.53 eV lower.", "HSE06 puts a band edge in another valley, so the masses may differ from these.", "The gap of these bands, 0.93 eV, is well under HSE06's, 3.44, so their edges may be other states than the real ones, or have other shapes.", "The remaining notes are on the crystal's structure and ground state.", "The ground state's moments on plutonium are the spins alone, without the orbital moments that spin–orbit coupling brings. The real moments on plutonium, and their order, may be quite different, or they may vanish.", "The magnetic order is undecided, since the lowest states are too close to rank with confidence."], "on_the_method": {"known_error": "We have no test on magnets or on bands as narrow as its electrons' and holes', whose masses depend strongly on the functional, and whose real carriers often hop as small polarons."}}, "run_times": {"this_property": ["r²SCAN+rVV10 single point with band energies, 6 runs (16 atoms, 96 k-points, spin-polarised): from 2.2 min (bands at 39 k-points) to 4.8 min (bands at 320 k-points) on 16 vCPUs (Intel Xeon), summing to 19 min.", "BoltzTraP2, band interpolation and Boltzmann transport (16 atoms, 9 bands, 285 irreducible k-points): 4 s on 4 vCPUs (AMD EPYC).", "Together these used 5.1 vCPU-hours."]}}